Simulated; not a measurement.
{"series": "Capture at the levels of Ni_Al in zinc-blende AlAs", "what_changes": "the charge", "about": "These values are gathered from the members' own records, and the series may have further members that aren't given here. A pair of members is compared in the methods that have both. The methods disagree on it if two put it in opposite orders, each by more than any stated margin, and it's otherwise too close to tell if one is within that margin. Signs are counted likewise. A percentage is null where the mean size is within the margin. Agreement between methods doesn't show that they're right.", "quantities": [{"quantity": "the level above the valence band, in eV", "methods_and_checks": ["DFT, in supercells of 120 to 224 sites, with the screened hybrid HSE06, r²SCAN with 1/ε∞ of exact exchange (DD-r²SCAN), the middle-range hybrid HISS and plain r²SCAN. Each has its own band edges and its own curves, along the line between the two charges' minima. A small v is a vacancy. HSE06's levels passed their lab check, missing 55 measured ones, mostly in Si, Ge and GaN, by 0.13 eV on average (10% of the gap), while HISS's and r²SCAN's failed it. HSE06's differences within a host missed by 0.14 eV, nearly their own mean size, its only three in oxides were about 0.4 eV too shallow, and no gate oxide or silicon nitride was checked."], "members": [{"member": "(0/-1)", "HSE06": 0.46, "DD-r²SCAN": 0.63, "HISS": 0.41, "r²SCAN": 0.66}, {"member": "(-1/-2)", "HSE06": 1.92, "DD-r²SCAN": 2.17, "HISS": 2.12, "r²SCAN": 1.76}], "agreement": {"margin": 0.03, "all methods": {"on_each_member's_sign": {"agree": 2, "disagree": 0}, "on_each_pair's_order": {"disagree": 0}}, "DD-r²SCAN against HSE06": {"on_each_member's_sign": {"agree": 2, "disagree": 0}, "on_each_pair's_order": {"disagree": 0}, "mean_difference": 0.21, "mean_absolute_difference_as_percent_of_the_mean_size": 17.6, "mean_absolute_difference_in_changes_between_members_as_percent_of_their_mean_size": 5.5}, "HISS against HSE06": {"on_each_member's_sign": {"agree": 2, "disagree": 0}, "on_each_pair's_order": {"disagree": 0}, "mean_difference": 0.075, "mean_absolute_difference_as_percent_of_the_mean_size": 10.5, "mean_absolute_difference_in_changes_between_members_as_percent_of_their_mean_size": 17.1}, "r²SCAN against HSE06": {"on_each_member's_sign": {"agree": 2, "disagree": 0}, "on_each_pair's_order": {"disagree": 0}, "mean_difference": 0.02, "mean_absolute_difference_as_percent_of_the_mean_size": 15.1, "mean_absolute_difference_in_changes_between_members_as_percent_of_their_mean_size": 24.7}}}, {"quantity": "the mean of the two charges' relaxation energies, in eV", "methods_and_checks": ["DFT, in supercells of 120 to 224 sites, with the screened hybrid HSE06, r²SCAN with 1/ε∞ of exact exchange (DD-r²SCAN), the middle-range hybrid HISS and plain r²SCAN. Each has its own band edges and its own curves, along the line between the two charges' minima. A small v is a vacancy. These missed their lab check: 20 in HSE06, mostly in GaN, were too large by 0.17 eV on average (53% of their mean), as an offset and not a factor, though changes within a host were good to 28%."], "members": [{"member": "(0/-1)", "HSE06": 0.17, "DD-r²SCAN": 0.18, "HISS": 0.17, "r²SCAN": 0.15}, {"member": "(-1/-2)", "HSE06": 0.14, "DD-r²SCAN": 0.15, "HISS": 0.14, "r²SCAN": 0.14}], "agreement": {"margin": 0.03, "all methods": {"on_each_member's_sign": {"agree": 2, "disagree": 0}, "on_each_pair's_order": {"agree": 0, "disagree": 0}}, "DD-r²SCAN against HSE06": {"on_each_member's_sign": {"agree": 2, "disagree": 0}, "on_each_pair's_order": {"agree": 0, "disagree": 0}, "mean_difference": 0.01, "mean_absolute_difference_as_percent_of_the_mean_size": 6.5, "mean_absolute_difference_in_changes_between_members_as_percent_of_their_mean_size": null}, "HISS against HSE06": {"on_each_member's_sign": {"agree": 2, "disagree": 0}, "on_each_pair's_order": {"agree": 0, "disagree": 0}, "mean_difference": 0.0, "mean_absolute_difference_as_percent_of_the_mean_size": 0.0, "mean_absolute_difference_in_changes_between_members_as_percent_of_their_mean_size": null}, "r²SCAN against HSE06": {"on_each_member's_sign": {"agree": 2, "disagree": 0}, "on_each_pair's_order": {"agree": 0, "disagree": 0}, "mean_difference": -0.01, "mean_absolute_difference_as_percent_of_the_mean_size": 6.5, "mean_absolute_difference_in_changes_between_members_as_percent_of_their_mean_size": null}}}, {"quantity": "the classical barrier to capturing an electron, in eV, where the level is in the gap and the curves give one under 2.5", "methods_and_checks": ["DFT, in supercells of 120 to 224 sites, with the screened hybrid HSE06, r²SCAN with 1/ε∞ of exact exchange (DD-r²SCAN), the middle-range hybrid HISS and plain r²SCAN. Each has its own band edges and its own curves, along the line between the two charges' minima. A small v is a vacancy. These missed their lab check: half of 16 in HSE06 were 0.12 to 2.3 eV where the measured activation energy is under 0.09, so a high one doesn't show that the real capture is slow."], "members": [{"member": "(0/-1)", "note": "HSE06's is over 2.5. r²SCAN's rests on an extended curve."}, {"member": "(-1/-2)", "HSE06": 0.0, "DD-r²SCAN": 0.0, "HISS": 0.03, "r²SCAN": 0.01}]}]}